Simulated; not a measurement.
{"series": "AlN with 4 X on cation sites and 4 Sn on cation sites, in a cell of 48 formula units, stress-free", "what_changes": "the element X", "about": "These values are gathered from the members' own records, and the series may have further members that aren't given here. A pair of members is compared in the methods that have both. The methods disagree on it if two put it in opposite orders, each by more than any stated margin, and it's otherwise too close to tell if one is within that margin. Signs are counted likewise. A percentage is null where the mean size is within the margin. Agreement between methods doesn't show that they're right.", "quantities": [{"quantity": "the rock salt phase's energy over the wurtzite phase's, in meV per formula unit", "methods_and_checks": ["DFT, from structures that the learned potential PET-MAD proposed. Each semilocal functional has its own relaxations, and any other method is a single point on those of r²SCAN+rVV10. Rock salt's cations are always quasi-random. The nearest checks against measurements follow, for r²SCAN+rVV10. The dopant's share past which rock salt is lower than wurtzite, against where it first appears in films: 33% off on 4 values (mark 25%). This missed our marks. It's 49% against 35 to 40% in AlScN, 37% against 58% in ZnMgO, and 19% against 30% in AlCrN."], "members": [{"member": "Be", "r²SCAN+rVV10": 367.2, "r²SCAN": 406.5, "PBEsol": 285.8, "LDA": 276.5, "HSE06": 364.5}, {"member": "Mg", "r²SCAN+rVV10": 301.2, "r²SCAN": 343.9, "PBEsol": 223.6, "LDA": 211.0, "HSE06": 302.8}, {"member": "Ca", "r²SCAN+rVV10": 337.1, "r²SCAN": 380.5, "PBEsol": 250.2, "LDA": 237.9, "HSE06": 343.1}, {"member": "Sr", "r²SCAN+rVV10": 436.3, "r²SCAN": 476.0, "PBEsol": 341.9, "LDA": 337.2, "HSE06": 439.4}, {"member": "Zn", "r²SCAN+rVV10": 381.9, "r²SCAN": 425.5, "PBEsol": 304.2, "LDA": 296.7, "HSE06": 383.9}], "agreement": {"margin": 2.0, "all methods": {"on_each_member's_sign": {"agree": 5, "disagree": 0}, "on_each_pair's_order": {"agree": 10, "disagree": 0}}, "r²SCAN against r²SCAN+rVV10": {"on_each_member's_sign": {"agree": 5, "disagree": 0}, "on_each_pair's_order": {"agree": 10, "disagree": 0}, "mean_difference": 41.7, "mean_absolute_difference_as_percent_of_the_mean_size": 11.4, "mean_absolute_difference_in_changes_between_members_as_percent_of_their_mean_size": 3.9}, "PBEsol against r²SCAN+rVV10": {"on_each_member's_sign": {"agree": 5, "disagree": 0}, "on_each_pair's_order": {"agree": 10, "disagree": 0}, "mean_difference": -83.6, "mean_absolute_difference_as_percent_of_the_mean_size": 22.9, "mean_absolute_difference_in_changes_between_members_as_percent_of_their_mean_size": 13.6}, "LDA against r²SCAN+rVV10": {"on_each_member's_sign": {"agree": 5, "disagree": 0}, "on_each_pair's_order": {"agree": 10, "disagree": 0}, "mean_difference": -92.9, "mean_absolute_difference_as_percent_of_the_mean_size": 25.5, "mean_absolute_difference_in_changes_between_members_as_percent_of_their_mean_size": 11.7}, "HSE06 against r²SCAN+rVV10": {"on_each_member's_sign": {"agree": 5, "disagree": 0}, "on_each_pair's_order": {"agree": 10, "disagree": 0}, "mean_difference": 2.0, "mean_absolute_difference_as_percent_of_the_mean_size": 0.8, "mean_absolute_difference_in_changes_between_members_as_percent_of_their_mean_size": 6.0}}}, {"quantity": "the wurtzite phase's gap, in eV", "methods_and_checks": ["DFT, from structures that the learned potential PET-MAD proposed. Each semilocal functional has its own relaxations, and any other method is a single point on those of r²SCAN+rVV10. The gap counts a defect's level. The nearest checks against measurements follow. The HSE06 gap, against AlScN, AlBN, AlYN and ZnMgO films: 12% off on 13 values (mark 10%); the changes are 39% off; 7 of 8 go the right way. This missed our marks."], "members": [{"member": "Be", "r²SCAN+rVV10": 3.07, "r²SCAN": 3.08, "PBEsol": 2.52, "LDA": 2.66, "HSE06": 3.92}, {"member": "Mg", "r²SCAN+rVV10": 2.88, "r²SCAN": 2.88, "PBEsol": 2.33, "LDA": 2.48, "HSE06": 3.73}, {"member": "Ca", "r²SCAN+rVV10": 2.46, "r²SCAN": 2.46, "PBEsol": 1.95, "LDA": 2.09, "HSE06": 3.32}, {"member": "Sr", "r²SCAN+rVV10": 2.23, "r²SCAN": 2.23, "PBEsol": 1.73, "LDA": 1.87, "HSE06": 3.07}, {"member": "Zn", "r²SCAN+rVV10": 2.62, "r²SCAN": 2.63, "PBEsol": 2.12, "LDA": 2.26, "HSE06": 3.51}], "agreement": {"margin": 0.03, "all methods": {"on_each_member's_sign": {"agree": 5, "disagree": 0}, "on_each_pair's_order": {"agree": 10, "disagree": 0}}, "r²SCAN against r²SCAN+rVV10": {"on_each_member's_sign": {"agree": 5, "disagree": 0}, "on_each_pair's_order": {"agree": 10, "disagree": 0}, "mean_difference": 0.004, "mean_absolute_difference_as_percent_of_the_mean_size": 0.2, "mean_absolute_difference_in_changes_between_members_as_percent_of_their_mean_size": 1.4}, "PBEsol against r²SCAN+rVV10": {"on_each_member's_sign": {"agree": 5, "disagree": 0}, "on_each_pair's_order": {"agree": 10, "disagree": 0}, "mean_difference": -0.522, "mean_absolute_difference_as_percent_of_the_mean_size": 19.7, "mean_absolute_difference_in_changes_between_members_as_percent_of_their_mean_size": 7.1}, "LDA against r²SCAN+rVV10": {"on_each_member's_sign": {"agree": 5, "disagree": 0}, "on_each_pair's_order": {"agree": 10, "disagree": 0}, "mean_difference": -0.38, "mean_absolute_difference_as_percent_of_the_mean_size": 14.3, "mean_absolute_difference_in_changes_between_members_as_percent_of_their_mean_size": 6.7}, "HSE06 against r²SCAN+rVV10": {"on_each_member's_sign": {"agree": 5, "disagree": 0}, "on_each_pair's_order": {"agree": 10, "disagree": 0}, "mean_difference": 0.858, "mean_absolute_difference_as_percent_of_the_mean_size": 32.4, "mean_absolute_difference_in_changes_between_members_as_percent_of_their_mean_size": 5.2}}}, {"quantity": "the barrier to uniform reversal by the layered hexagonal structure, in meV per formula unit", "methods_and_checks": ["DFT, from structures that the learned potential PET-MAD proposed. Each semilocal functional has its own relaxations, and any other method is a single point on those of r²SCAN+rVV10. A barrier is its top over the starting state, so it leaves out the larger climb from any lower structure on the way. Barriers have no measured values. The nearest checks against measurements follow, for r²SCAN+rVV10. The steepest slope of a uniform reversal's energy against its polarisation, in stress-free cells, against alloy films' coercive fields: 4.0 times as large on 9 values (mark 50%). This missed our marks. In clamped AlScN it's 6 times. Films switch by nuclei and moving walls. That slope's relative changes, against those of coercive fields: the changes are 39% off; 12 of 14 go the right way. This met our marks."], "members": [{"member": "Be", "r²SCAN+rVV10": 254.1, "r²SCAN": 262.2, "PBEsol": 224.9, "LDA": 226.4, "HSE06": 252.2}, {"member": "Mg", "r²SCAN+rVV10": 216.4, "r²SCAN": 226.1, "PBEsol": 188.7, "LDA": 187.4, "HSE06": 216.4}, {"member": "Ca", "r²SCAN+rVV10": 241.9, "r²SCAN": 251.9, "PBEsol": 203.8, "LDA": 201.5, "HSE06": 241.5}, {"member": "Sr", "r²SCAN+rVV10": 308.6, "r²SCAN": 317.3, "PBEsol": 263.4, "LDA": 265.7, "HSE06": 304.9}, {"member": "Zn", "r²SCAN+rVV10": 259.9, "r²SCAN": 269.2, "PBEsol": 230.3, "LDA": 232.0, "HSE06": 258.3}], "agreement": {"margin": 2.0, "all methods": {"on_each_member's_sign": {"agree": 5, "disagree": 0}, "on_each_pair's_order": {"agree": 10, "disagree": 0}}, "r²SCAN against r²SCAN+rVV10": {"on_each_member's_sign": {"agree": 5, "disagree": 0}, "on_each_pair's_order": {"agree": 10, "disagree": 0}, "mean_difference": 9.16, "mean_absolute_difference_as_percent_of_the_mean_size": 3.6, "mean_absolute_difference_in_changes_between_members_as_percent_of_their_mean_size": 2.4}, "PBEsol against r²SCAN+rVV10": {"on_each_member's_sign": {"agree": 5, "disagree": 0}, "on_each_pair's_order": {"agree": 10, "disagree": 0}, "mean_difference": -34.0, "mean_absolute_difference_as_percent_of_the_mean_size": 13.3, "mean_absolute_difference_in_changes_between_members_as_percent_of_their_mean_size": 21.7}, "LDA against r²SCAN+rVV10": {"on_each_member's_sign": {"agree": 5, "disagree": 0}, "on_each_pair's_order": {"agree": 10, "disagree": 0}, "mean_difference": -33.6, "mean_absolute_difference_as_percent_of_the_mean_size": 13.1, "mean_absolute_difference_in_changes_between_members_as_percent_of_their_mean_size": 21.2}, "HSE06 against r²SCAN+rVV10": {"on_each_member's_sign": {"agree": 5, "disagree": 0}, "on_each_pair's_order": {"agree": 10, "disagree": 0}, "mean_difference": -1.52, "mean_absolute_difference_as_percent_of_the_mean_size": 0.6, "mean_absolute_difference_in_changes_between_members_as_percent_of_their_mean_size": 4.4}}}, {"quantity": "the barrier on the lowest free path found, in meV per formula unit", "methods_and_checks": ["DFT, from structures that the learned potential PET-MAD proposed. Each semilocal functional has its own relaxations, and any other method is a single point on those of r²SCAN+rVV10. A barrier is its top over the starting state, so it leaves out the larger climb from any lower structure on the way. On a free path the rows of atoms needn't reverse in step, so its barrier depends on the cell's size. The main method is r²SCAN+rVV10. The other methods have only the saddle that is highest in the main one. Barriers have no measured values. The nearest checks against measurements follow, for r²SCAN+rVV10. The steepest slope of a uniform reversal's energy against its polarisation, in stress-free cells, against alloy films' coercive fields: 4.0 times as large on 9 values (mark 50%). This missed our marks. In clamped AlScN it's 6 times. Films switch by nuclei and moving walls. That slope's relative changes, against those of coercive fields: the changes are 39% off; 12 of 14 go the right way. This met our marks."], "members": [{"member": "Be", "r²SCAN+rVV10": 85.2, "r²SCAN": 81.5, "PBEsol": 83.5, "LDA": 86.8, "HSE06": 82.0}, {"member": "Mg", "r²SCAN+rVV10": 86.6, "r²SCAN": 83.2, "PBEsol": 84.1, "LDA": 87.3, "HSE06": 83.4}, {"member": "Ca", "r²SCAN+rVV10": 77.9, "r²SCAN": 74.9, "PBEsol": 75.1, "LDA": 78.2, "HSE06": 74.0}, {"member": "Sr", "r²SCAN+rVV10": 70.2, "r²SCAN": 66.5, "PBEsol": 70.5, "LDA": 73.5, "HSE06": 68.1}, {"member": "Zn", "r²SCAN+rVV10": 93.4, "r²SCAN": 89.5, "PBEsol": 90.5, "LDA": 94.4, "HSE06": 89.6}], "agreement": {"margin": 2.0, "all methods": {"on_each_member's_sign": {"agree": 5, "disagree": 0}, "on_each_pair's_order": {"agree": 9, "disagree": 0, "too_close_to_tell": 1}}, "r²SCAN against r²SCAN+rVV10": {"on_each_member's_sign": {"agree": 5, "disagree": 0}, "on_each_pair's_order": {"agree": 9, "disagree": 0, "too_close_to_tell": 1}, "mean_difference": -3.54, "mean_absolute_difference_as_percent_of_the_mean_size": 4.3, "mean_absolute_difference_in_changes_between_members_as_percent_of_their_mean_size": 3.8}, "PBEsol against r²SCAN+rVV10": {"on_each_member's_sign": {"agree": 5, "disagree": 0}, "on_each_pair's_order": {"agree": 9, "disagree": 0, "too_close_to_tell": 1}, "mean_difference": -1.92, "mean_absolute_difference_as_percent_of_the_mean_size": 2.5, "mean_absolute_difference_in_changes_between_members_as_percent_of_their_mean_size": 13.6}, "LDA against r²SCAN+rVV10": {"on_each_member's_sign": {"agree": 5, "disagree": 0}, "on_each_pair's_order": {"agree": 9, "disagree": 0, "too_close_to_tell": 1}, "mean_difference": 1.38, "mean_absolute_difference_as_percent_of_the_mean_size": 1.7, "mean_absolute_difference_in_changes_between_members_as_percent_of_their_mean_size": 12.5}, "HSE06 against r²SCAN+rVV10": {"on_each_member's_sign": {"agree": 5, "disagree": 0}, "on_each_pair's_order": {"agree": 9, "disagree": 0, "too_close_to_tell": 1}, "mean_difference": -3.24, "mean_absolute_difference_as_percent_of_the_mean_size": 3.9, "mean_absolute_difference_in_changes_between_members_as_percent_of_their_mean_size": 7.6}}}, {"quantity": "the polarisation that reverses by the layered hexagonal structure, in μC/cm²", "methods_and_checks": ["DFT, from structures that the learned potential PET-MAD proposed. Each semilocal functional has its own relaxations, and any other method is a single point on those of r²SCAN+rVV10. The nearest checks against measurements follow, for r²SCAN+rVV10. The polarisation, against the remanent one of AlScN, AlBN, AlYN, AlGdN, GaScN and ZnMgO films: 7% off on 15 values (mark 10%); the changes are 37% off; 6 of 6 go the right way. This met our marks."], "members": [{"member": "Be", "r²SCAN+rVV10": 133.4, "r²SCAN": 133.1, "PBEsol": 132.5, "LDA": 134.7}, {"member": "Mg", "r²SCAN+rVV10": 129.9, "r²SCAN": 129.6, "PBEsol": 128.9, "LDA": 131.0}, {"member": "Ca", "r²SCAN+rVV10": 127.1, "r²SCAN": 126.8, "PBEsol": 126.3, "LDA": 128.2}, {"member": "Sr", "r²SCAN+rVV10": 126.6, "r²SCAN": 126.3, "PBEsol": 125.9, "LDA": 127.9}, {"member": "Zn", "r²SCAN+rVV10": 131.5, "r²SCAN": 131.1, "PBEsol": 130.7, "LDA": 132.9}], "agreement": {"margin": 0.3, "all methods": {"on_each_member's_sign": {"agree": 5, "disagree": 0}, "on_each_pair's_order": {"agree": 9, "disagree": 0, "too_close_to_tell": 1}}, "r²SCAN against r²SCAN+rVV10": {"on_each_member's_sign": {"agree": 5, "disagree": 0}, "on_each_pair's_order": {"agree": 10, "disagree": 0}, "mean_difference": -0.32, "mean_absolute_difference_as_percent_of_the_mean_size": 0.2, "mean_absolute_difference_in_changes_between_members_as_percent_of_their_mean_size": 1.1}, "PBEsol against r²SCAN+rVV10": {"on_each_member's_sign": {"agree": 5, "disagree": 0}, "on_each_pair's_order": {"agree": 10, "disagree": 0}, "mean_difference": -0.84, "mean_absolute_difference_as_percent_of_the_mean_size": 0.6, "mean_absolute_difference_in_changes_between_members_as_percent_of_their_mean_size": 3.9}, "LDA against r²SCAN+rVV10": {"on_each_member's_sign": {"agree": 5, "disagree": 0}, "on_each_pair's_order": {"agree": 9, "disagree": 0, "too_close_to_tell": 1}, "mean_difference": 1.24, "mean_absolute_difference_as_percent_of_the_mean_size": 1.0, "mean_absolute_difference_in_changes_between_members_as_percent_of_their_mean_size": 4.4}}}]}